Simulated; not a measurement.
{"formula": "Ca3RhN3", "space_group": "P6_3/m", "property": "relaxed structure and formation energy", "method": {"name": "r²SCAN", "program": "dft", "known_error": "On compounds other than oxides and halides in our tests, it missed measured formation enthalpies by 0.06 eV per atom and volumes by 1.6% on average. Its competing phases and elements may have used any of our builds. Put on one zero, their energies agreed within 0.13 meV per atom in nine of ten, but about one magnetic run in fifty ended in another state."}, "notes": ["A learned potential took the relaxation's first steps, and DFT finished it. No distortion of lower symmetry was looked for, except any that an order of spins or orbitals brings, so the crystal may be unstable against one.", "The hull is built from a list of measured and predicted phases of these elements, in the same method. Most of those were relaxed by a learned potential and then loosely by DFT, which in a few left the potential's cell as it was.", "In our tests the cohesive energies of 22 transition metals missed by 0.4 eV per atom on average, and a compound carries its elements' errors in proportion.", "The states at the Fermi level are averaged over about 0.1 eV.", "The formation energy is relative to fcc Ca, fcc Rh and N₂ molecules.", "The relaxed crystal is itself among the listed phases, one from the Materials Project."], "values": {"formation_energy_eV_per_atom": -0.744, "energy_above_hull_meV_per_atom": 53, "cohesive_energy_eV_per_atom": 4.47, "band_gap_eV": 0.0, "states_at_fermi_level_per_eV_per_atom": 0.53, "unenhanced_sommerfeld_coefficient_mJ_per_K2_per_mol_of_atoms": 1.24, "density_g_per_cm3": 3.87, "volume_Å3_per_atom": 16.24, "magnetic_order": "none", "dimensions_of_bonding": 3, "is_polar": false, "nearest_neighbours_Å": {"Rh–N": 1.9, "Ca–N": 2.44}, "neighbours": {"Ca": "5 N (4 at 2.44 to 2.48 and 1 at 2.84 Å) [distorted CaN₅ square pyramid]", "Rh": "3 N at 1.90 Å [RhN₃ trigonal plane]", "N": "1 Rh at 1.90 Å and 5 Ca (4 at 2.44 to 2.48 and 1 at 2.84 Å)"}, "shortest_distances_of_other_pairs_Å": {"Ca–Rh": 3.03, "Ca–Ca": 3.42}, "lowest_mixture_of_other_formulas": [{"formula": "CaN", "space_group": "C2/m", "share_of_atoms": 0.571, "formation_energy_eV_per_atom": -0.856, "structure_is_by_analogy": true}, {"formula": "CaRhN", "space_group": "P4_2/mmc", "share_of_atoms": 0.429, "formation_energy_eV_per_atom": -0.718, "structure_is_from": "Alexandria"}], "energy_above_that_mixture_meV_per_atom": 53}, "structure": {"cell": {"a": 7.286, "c": 4.945}, "sites": [["Ca", "6h", 0.3617, 0.0962, 0.25], ["Rh", "2c", "1/3", "2/3", 0.25], ["N", "6h", 0.1006, 0.7153, 0.25]], "relaxed_in": "r²SCAN", "before_relaxation": {"source": "a calculated one from the Materials Project", "space_group": "P6_3/m", "cell": {"a": 7.303, "c": 4.956}, "sites": [["Ca", "6h", 0.3624, 0.0956, 0.25], ["Rh", "2c", "1/3", "2/3", 0.25], ["N", "6h", 0.0999, 0.7138, 0.25]]}}, "notes_on_the_results": {"notes": ["Through its 5 N, Ca shares edges with 6 Ca and 1 Rh, and corners with 8 Ca (Ca–N–Ca 83 to 173°) and 3 Rh. Through its 3 N, Rh shares edges with 3 Ca, and corners with 9 Ca.", "Another structure of this formula, one from OQMD in space group Cmcm, lies 42 meV per atom below the crystal. That structure has a formation energy of −0.786 eV per atom and 15.5 Å³ per atom, and is listed with 14 atoms in its primitive cell. On its own mesh of k-points, that structure's gap is zero in r²SCAN.", "No lower state came from starting with parallel or opposed spins."]}, "run_times": {"relaxation_and_ground_state": ["The learned potential PET-MAD, first guess at the structure, which DFT may not use (14 atoms): 15 s on 4 vCPUs (AMD EPYC).", "r²SCAN single point, 9 runs (14 atoms): from 8 s (175 k-points, light settings) to 27 s (175 k-points, spin-polarised, light settings) on 4 vCPUs (AMD EPYC), summing to 2.1 min.", "r²SCAN single point, 4 runs: from 6 s (14 atoms, 490 k-points) to 43 s (28 atoms, 126 k-points, spin-polarised, light settings) on 16 vCPUs, summing to 81 s.", "r²SCAN relaxation (14 atoms, 200 k-points, 6 steps): 11 s on 16 vCPUs (AMD EPYC).", "r²SCAN single point with band energies (14 atoms, 288 k-points, bands at 131 k-points): 8 s on 16 vCPUs (AMD EPYC).", "Together these used 36 vCPU-minutes."]}}